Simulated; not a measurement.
{"formula": "TlAuCl4", "space_group": "C2/c", "property": "spin–orbit splittings at the band edges", "method": {"name": "r²SCAN with spin–orbit coupling", "program": "dft", "known_error": "In our tests on 11 semiconductors with no atom heavier than tellurium, r²SCAN's split-off energies were typically 5% under the measured ones (in Carrier and Wei, arXiv:cond-mat/0403409), while its gaps are usually too narrow, and its spin splittings have had only one test against measurement (Sakano et al., arXiv:1205.3005)."}, "notes": ["The bands, and so the gap, were made self-consistent with spin–orbit coupling, with no atom moved.", "The crystal has an inversion, which with time reversal keeps every level twofold, so no band's spins are split.", "Coordinates of k are in the reciprocal axes of the conventional cell.", "The remaining notes are on the crystal's structure and ground state.", "In our tests on compounds of Rh, Ir, Pd, Pt or Au with oxygen or a halogen, the gap in r²SCAN+rVV10 was typically 30 to 50% narrower than HSE06's, which may itself be too wide."], "structure": {"cell": {"a": 11.974, "b": 5.681, "c": 9.704, "beta": 100.42}, "sites": [["Tl", "4e", 0, 0.2348, 0.25], ["Au", "4c", 0.25, 0.25, 0], ["Cl", "8f", 0.0569, 0.2568, 0.9276], ["Cl", "8f", 0.2307, 0.0571, 0.6495]], "relaxed_in": "r²SCAN+rVV10", "starting_structure": "a measured one from the Crystallography Open Database"}, "values": {"r²SCAN_gap_without_the_coupling_eV": 1.67, "r²SCAN_gap_with_the_coupling_eV": 1.68, "valence_top_at": "zone-boundary point k = (1, 0, 0)", "conduction_bottom_at": "zone-boundary point k = (1, 0, 0)", "valence_spin_splitting_meV": 0, "valence_spin_splitting_coefficient_α_eV_Å": 0, "conduction_spin_splitting_meV": 0, "conduction_spin_splitting_coefficient_α_eV_Å": 0}, "ground_state": {"method": "r²SCAN+rVV10", "program": "dft", "energy_above_hull_meV_per_atom": 0, "magnetic_order": "none"}, "notes_on_the_results": {"notes": ["Without the coupling, neither edge is a threefold level that lies clear of the other bands, so no split-off energy is given."]}, "run_times": {"this_property": ["r²SCAN single point, 2 runs (12 atoms): 10 s (30 k-points) and 20 s (128 k-points) on 4 vCPUs (AMD EPYC).", "r²SCAN single point with band energies (12 atoms, 30 k-points, bands at 73 k-points): 8 s on 16 vCPUs (AMD EPYC).", "r²SCAN single point with band energies (12 atoms, 30 k-points, bands at 5 k-points): 10 s on 4 vCPUs (AMD EPYC).", "r²SCAN+SOC single point with band energies (12 atoms, 30 k-points, with a search for the band edges over many further k-points): 19 s on 16 vCPUs (AMD EPYC).", "Together these used 9.9 vCPU-minutes."]}}